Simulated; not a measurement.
{"formula": "Y2RuPd", "space_group": "P4/mmm", "property": "plasma frequency and Fermi velocity", "method": {"name": "r²SCAN", "program": "The DFT code and BoltzTraP2 26.3.1", "known_error": "In our tests on 28 metals, its plasma frequencies missed the measured ones by 13% in the median and were mostly too high, most of all in the magnets Fe and FeSn, at 1.7 and 2.6 times the measured."}, "notes": ["BoltzTraP2 interpolated the bands from 3990 irreducible k-points. The sums over the Fermi surface are at 300 K, without spin–orbit coupling. The plasma frequency is Drude's, unscreened. All electrons are taken to have one mean free path λ, which isn't calculated. Correlations that make electrons heavier are left out."], "structure": {"cell": {"a": 4.855, "c": 3.457}, "sites": [["Y", "2e", 0, 0.5, 0.5], ["Ru", "1a", 0, 0, 0], ["Pd", "1c", 0.5, 0.5, 0]], "relaxed_in": "r²SCAN", "starting_structure": "a calculated one from the Open Quantum Materials Database"}, "values": {"plasma_frequency_eV": 4.77, "rms_fermi_velocity_1e5_m_per_s": 6.09, "resistivity_times_mean_free_path_1e-16_ohm_m2": 14.2, "lowest_plasma_frequency_eV": 4.66, "highest_plasma_frequency_eV": 4.98, "resistivity_times_mean_free_path_along_best_axis_1e-16_ohm_m2": 14.0, "resistivity_times_mean_free_path_along_worst_axis_1e-16_ohm_m2": 14.6}, "ground_state": {"method": "r²SCAN", "program": "dft", "energy_above_hull_meV_per_atom": 43, "magnetic_order": "none"}, "notes_on_the_results": {"notes": ["The plasma frequency is 4.66 eV in the ab plane and 4.98 along c, with a root mean square of 4.77. On their own k-mesh, these sums have 0.48 states per eV and atom at the Fermi level.", "The resistivity times λ is 14.0 × 10⁻¹⁶ Ω m² in the ab plane and 14.6 along c, with a harmonic mean of 14.2.", "The remaining notes are on the crystal's structure and ground state.", "The crystal lies 43 meV per atom above another structure of this formula, one from OQMD in space group P4/mmm too but with its atoms arranged differently."]}, "run_times": {"this_property": ["r²SCAN single point with band energies, 7 runs (4 atoms, 512 k-points): from 12 s (bands at 594 k-points) to 23 s (bands at 320 k-points) on 4 vCPUs (Intel Xeon), summing to 2.1 min.", "r²SCAN single point with band energies, 3 runs (4 atoms, 512 k-points): from 9 s to 14 s (both of those: bands at 1,995 k-points) on 16 vCPUs, summing to 33 s.", "BoltzTraP2, band interpolation and Boltzmann transport, 4 runs (4 atoms, 4 bands): from 8 s (594 irreducible k-points) to 20 s (1,485 irreducible k-points) on 4 vCPUs (Intel Xeon), summing to 51 s.", "BoltzTraP2, band interpolation and Boltzmann transport (4 atoms, 4 bands, 3,990 irreducible k-points): 74 s on 32 vCPUs (Intel Xeon).", "Together these used 60 vCPU-minutes."]}}